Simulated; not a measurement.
{"formula": "BaPr2NiO5", "space_group": "Immm", "property": "magnetic ground state among collinear orders", "method": {"name": "r²SCAN+U (U = 2.4 eV on Ni)", "program": "our DFT code", "known_error": "On oxides and halides with a U in our tests, it told rightly whether a magnet has a net moment or is an antiferromagnet in 158 of 184, missed measured ordered moments by 0.3 μB on average, and gave an order to 10 of 11 that really have none. Its competing phases and elements may have used one too. Put on one zero, their energies agreed within 0.13 meV per atom in nine of ten, but about one magnetic run in fifty ended in another state."}, "notes": ["The moments are spins alone, and a site's is that within a sphere whose radius is about 0.4 of its atom's shortest bond.", "A label such as O2 counts that element's sites, in the structure's order.", "Pr is calculated as trivalent, with its 4f electrons held in the core, so their moment and levels are left out. Its PAW file is pslibrary's, regenerated with an added f projector that was set by agreement with VASP.", "Pr's filled 4f level can really lie above the anions' bands, and narrow the gap greatly.", "In our tests on oxides of divalent Mn or Ni, the gap in r²SCAN with a U was mostly too narrow, by up to 1.8 eV."], "caution": "Some of these results are doubtful; see the notes after them.", "structure": {"cell": {"a": 3.854, "b": 5.985, "c": 11.832}, "sites": [["Ba", "2a", 0, 0, 0], ["Pr", "4j", 0.5, 0, 0.2976], ["Ni", "2c", 0.5, 0.5, 0], ["O", "2d", 0.5, 0, 0.5], ["O", "8l", 0, 0.2418, 0.3571]], "relaxed_in": "r²SCAN+U (U = 2.4 eV on Ni)", "starting_structure": "a measured one from the Crystallography Open Database"}, "values": {"magnetic_order_without_4f_moments": "antiferromagnetic", "kind_of_order_is_decided_in_this_method": true, "net_moment_without_4f_moments_μB_per_formula_unit": 0.0, "site_moments_without_4f_moments_μB": {"Ni": [1.62, -1.62], "O2": [0.05, -0.05]}, "list_of_orders": [{"order": "the ground state's order (spins opposed in all of the Ni–Ni pairs at 3.85 Å, all at 5.99 Å and half at 6.90 Å)", "energy_meV_per_magnetic_atom": -51}, {"order": "spins opposed in all of the Ni–Ni pairs at 3.85 Å, none at 5.99 Å and half at 6.90 Å", "energy_meV_per_magnetic_atom": -51}, {"order": "spins opposed in none of the Ni–Ni pairs at 3.85 Å, none at 5.99 Å and all at 6.90 Å", "energy_meV_per_magnetic_atom": -0.3}, {"order": "spins opposed in none of the Ni–Ni pairs at 3.85 Å, all at 5.99 Å and half at 6.90 Å", "energy_meV_per_magnetic_atom": -0.3}, {"order": "parallel spins", "energy_meV_per_magnetic_atom": 0}]}, "ground_state": {"method": "r²SCAN+U", "program": "our DFT code", "energy_above_hull_meV_per_atom": 0}, "notes_on_the_results": {"notes": ["By their coarse meshes of k-points, the list's energies can be several meV off.", "Spins are opposed in all of the Ni–Ni pairs at 3.85 Å. The spins form alternating (110) layers, 3.2 Å apart. The pairs that O bridges at over 140° are Ni–O–Ni at 3.85 Å (180°), all opposed.", "This is the lowest state found from six collinear starts. The list's distances and energies, per Ni, are from rougher runs with fewer k-points, on the structure relaxed from parallel spins. With the full k-points, and relaxed only where that promised a gain, this state lies 51 meV per Ni below parallel spins. Relaxing this order promised next to no gain, so its structure is the one to which the parallel start relaxed. The list leaves out the state without moments, which lies at +1794."]}}